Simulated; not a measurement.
{"formula": "BeO", "space_group": "P6_3mc", "property": "refractive index and optical absorption", "method": {"name": "r²SCAN by independent particles, moved to HSE06's gap, without excitons, local fields, phonons or spin–orbit coupling", "program": "dft", "known_error": "In our tests on 54 crystals with direct gaps over 1.2 eV, it missed the refractive index measured below the gap by 3% on average, while Abbe numbers were about a quarter too high, and absorption near the edge was often only half the measured."}, "notes": ["The onsets rest on HSE06's gap, which is too narrow in such oxides, and leave out excitons, which lower a real edge and so take back some of that error: little of it in MgO, and more than all of it in cubic Li₂O.", "The remaining notes are on the crystal's structure and ground state.", "The gap in r²SCAN is typically 20 to 30% too narrow, by our tests."], "values": {"refractive_index_at_long_wavelengths": 1.68, "electronic_permittivity": 2.81, "refractive_index_at_589_nm": 1.69, "refractive_index_at_589_nm_by_polarisation": {"across c": 1.68, "along c": 1.7}, "birefringence_at_long_wavelengths": 0.013, "birefringence_at_589_nm": 0.014, "abbe_number": 110, "onset_of_direct_absorption_at_1_per_μm_eV": 9.6, "onset_above_band_gap_eV": 0.02, "onset_of_direct_absorption_at_10_per_μm_eV": 9.95, "direct_absorption_at_589_nm_per_μm": 0, "efficiency_of_an_ideal_solar_cell_0.5_μm_thick_by_direct_absorption_percent": 0.0}, "measured": ["Measured: electronic permittivity 2.95 (square of refractive index).", "Measured: electronic permittivity 3 (alpha, 300 K, approximate).", "Measured: electronic permittivity 3 (wurtzite).", "Measured: refractive index 1.719 (bromellite (wurtzite type), at 589 nm).", "Measured: refractive index 1.719 (hexagonal, at 589 nm, in the basal plane, 298 K).", "Measured: refractive index 1.733 (bromellite (β, hexagonal), at 589 nm, along c).", "Measured: refractive index 1.679 (long-wavelength limit, n infinity).", "Measured: refractive index 1.717 (single crystal, in the basal plane, typical value).", "Measured: refractive index 1.7342 (hexagonal, single crystal, at 589 nm, along c, 298 K).", "Measured: size of the birefringence 0.015 (bromellite, at 589 nm).", "Measured: size of the birefringence 0.014 (single crystal)."], "structure": {"cell": {"a": 2.69, "c": 4.37}, "sites": [["Be", "2b", "1/3", "2/3", 0], ["O", "2b", "1/3", "2/3", 0.3777]], "relaxed_in": "r²SCAN", "starting_structure": "a measured one from the Crystallography Open Database"}, "ground_state": {"method": "r²SCAN", "program": "dft", "energy_above_hull_meV_per_atom": 0, "magnetic_order": "none"}, "notes_on_the_results": {"notes": ["Every transition is moved up by 1.02 eV, which makes the least direct gap 9.58 eV, as in HSE06. That is also its band gap.", "The transition across r²SCAN's least direct gap, at Γ, is allowed: its Kane energy 2|p|²/m is 4.8 eV, as a mean over polarisations (0.00 across c and 14 along c). Another strong transition lies only 0.04 eV higher, and isn't counted.", "The polarisations' onsets lie close together: their spread, from where one reaches 1 per μm to where all do, is 0.04 eV.", "Up to 17 eV, the mean ε₂, smoothed, has a peak of 5.5 at 13.3 eV."]}, "run_times": {"this_property": ["HSE06 single point (4 atoms, 245 k-points): 2 s on 16 vCPUs (Intel Xeon).", "r²SCAN single point with independent-particle optics, 2 runs (4 atoms, 847 k-points): 2 s (1 k-point for the optics, 9 empty bands) and 6 s (11 empty bands) on 4 vCPUs (Intel Xeon).", "Together these used 64 vCPU-seconds."]}}